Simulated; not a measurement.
{"material": "Al0.75Sc0.25N with Si on 6.25% of the cation sites and compensating vacancies on 2.08% of the cation sites, as a (0001) film at 0% biaxial strain", "series": ["Al0.75Sc0.25N with 3 X on cation sites and 1 cation vacancy, in a cell of 48 formula units, as a film at 0% strain: the element X changes", "Al0.75Sc0.25N with 3 Si on cation sites and 1 cation vacancy, in a cell of 48 formula units, as a film: the strain changes"], "method": "Plane-wave PAW DFT in our DFT code, with static nuclei, in a neutral periodic cell of 48 formula units, Al32Sc12Si3N48. Structures were searched with the learned potential PET-MAD, which also proposed the steps, and relaxed on r²SCAN+rVV10's forces at the k-point (¼, ¼, ¼). Values in r²SCAN, PBEsol and LDA are each relaxed again in that functional, on its own lattice, and HSE06's are single points on the r²SCAN+rVV10 structures. Energies, gaps and charges are taken on four k-points that include Γ, after a search for lower electronic states, which also tries spin in the main method, and in the others if the gap is narrow. A gap is between the last filled and the first empty level there, a defect's included. The smooth cutoff is centred at 570 eV, or 510 eV in HSE06. The film is a bulk cell with no surfaces, whose plane is held at this strain from the same composition's stress-free wurtzite phase (positive is tensile). Its height is free. The cations are in one fixed quasi-random arrangement. Coordinations are Hoppe's effective ones, with their weighted bond lengths. The dopants' and vacancies' sites aren't searched again in the reversed state, so it can differ in energy. Uniform reversal is a climbing elastic band on which the columns of atoms along c are held in step. The atoms are otherwise free. A barrier is its top over the starting state. That top wasn't tested for a second unstable direction, so a lower way may lie beside it. The polarisation is half the charge that a reversal moves along c, by Berry phases. Those phases, and the images' and the reversed state's energies, are at (¼, ¼, ¼). The steepest slope is the field along c at which the band's own path would run downhill throughout. Nothing is relaxed in a field, so it only estimates the intrinsic coercive field. Real films switch by nuclei and moving walls, at lower fields. The free path holds no atoms, and its barrier depends on the cell's size. It was searched with PET-MAD, on which its way between the saddles rests. The other methods have only the saddle that is highest in the main one.", "known_errors": ["The checks against measurements give mean differences, for r²SCAN+rVV10 unless another method is named. Our marks were set beforehand. A value's is in brackets, and changes between compositions or stresses have to be within 50% of their size, with 80% going the right way.", "The polarisation, against the remanent one of AlScN, AlBN, AlYN, AlGdN, GaScN and ZnMgO films: 7% off on 15 values (mark 10%); the changes are 37% off; 6 of 6 go the right way. This met our marks.", "The steepest slope of a uniform reversal's energy against its polarisation, in stress-free cells, against alloy films' coercive fields: 4.0 times as large on 9 values (mark 50%). This missed our marks. In clamped AlScN it's 6 times. Films switch by nuclei and moving walls.", "That slope's relative changes, against those of coercive fields: the changes are 39% off; 12 of 14 go the right way. This met our marks.", "Barriers have no measured values. Other dopants weren't checked, nor the effects of vacancies.", "VASP's r²SCAN+rVV10 differs by 1% on 6 barriers (of 228 meV per formula unit on average).", "In undoped crystals, on 24 barriers (of 409 meV per formula unit on average), the differences from the RPA are 3% for r²SCAN+rVV10, 4% for r²SCAN, 8% for PBEsol, 4% for LDA and 2% for HSE06.", "The free path is searched twice, the second time harder, and the lower sound one is kept. ", "Our DFT code warns that the Berry phases' mesh is coarse, but 2×2×4 k-points changed 7 polarisations by 0.2% at most.", "Another quasi-random arrangement of the dopants changed 12 uniform barriers by 4% on average, and 19 meV per formula unit at most."], "starting_state": {"r²SCAN+rVV10": {"a_A": 3.212, "c_A": 4.992, "c_over_a": 1.554, "mean_u": 0.3927, "least_and_most_buckling_of_a_column_A": [0.04, 0.7], "volume_per_cation_site_A3": 22.31, "by_element": {"Al": {"coordination": 3.9, "bond_A": 1.897, "bader_charge_e": 2.5}, "Sc": {"coordination": 4.0, "bond_A": 2.076, "bader_charge_e": 1.89}, "Si": {"coordination": 3.8, "bond_A": 1.772, "bader_charge_e": 3.13}, "N": {"coordination": 3.6, "bond_A": 1.912, "bader_charge_e": -2.33}}, "mean_stress_in_the_plane_GPa": 0.0}, "gap_eV": {"r²SCAN+rVV10": 3.13, "HSE06": 4.0}}, "uniform_reversal": {"by the layered hexagonal structure": {"motion": "Each buckled layer flattens, and buckles the other way.", "barrier_meV_per_formula_unit": {"r²SCAN+rVV10": 285.3, "r²SCAN": 294.0, "PBEsol": 244.7, "LDA": 242.3, "HSE06": 284.9}, "polarisation_uC_per_cm2": {"r²SCAN+rVV10": 116.6, "r²SCAN": 116.9, "PBEsol": 115.4, "LDA": 116.5}, "steepest_slope_as_a_field_there_and_back_MV_per_cm": {"r²SCAN+rVV10": [26.7, 27.9], "r²SCAN": [27.1, 28.6], "PBEsol": [23.5, 24.3], "LDA": [24.0, 24.6]}, "reversed_state's_energy_meV_per_formula_unit": {"r²SCAN+rVV10": -0.8, "r²SCAN": -0.6, "PBEsol": -1.3, "LDA": -1.6}, "r²SCAN+rVV10": {"anions'_mean_travel_against_the_cations_A": 1.079, "effective_charge_of_an_anion_over_that_travel_e": -3.01, "images": {"charge_switched_uC_per_cm2": [0.0, 6.3, 16.2, 31.6, 54.3, 83.3, 116.4, 150.2, 179.5, 202.0, 217.0, 226.8, 233.2], "energy_meV_per_formula_unit": [0.0, 10.5, 44.1, 101.3, 178.2, 252.6, 285.0, 252.0, 179.2, 104.8, 47.4, 11.3, -0.8], "largest_force_left_eV_per_A": 0.03}}, "top": {"r²SCAN+rVV10": {"a_A": 3.212, "c_A": 4.496, "c_over_a": 1.4, "mean_u": 0.5001, "least_and_most_buckling_of_a_column_A": [-0.03, 0.06], "volume_per_cation_site_A3": 20.09, "by_element": {"Al": {"coordination": 3.5, "bond_A": 1.85, "bader_charge_e": 2.52}, "Sc": {"coordination": 4.3, "bond_A": 2.037, "bader_charge_e": 1.86}, "Si": {"coordination": 3.3, "bond_A": 1.702, "bader_charge_e": 3.15}, "N": {"coordination": 3.4, "bond_A": 1.869, "bader_charge_e": -2.34}}, "mean_stress_in_the_plane_GPa": -24.6}, "gap_eV": {"r²SCAN+rVV10": 2.24, "HSE06": 3.05}}}}, "lowest_free_path_found": {"search": "PET-MAD relaxed 10 paths, towards 1 reversed state. The one that was kept, by its r²SCAN+rVV10 top, began as the route by the layered hexagonal structure, taken by single columns. It has 16 high summits in PET-MAD, of which r²SCAN+rVV10 refined 1.", "barrier_meV_per_formula_unit": {"r²SCAN+rVV10": 71.2, "r²SCAN": 69.5, "PBEsol": 67.3, "LDA": 69.3, "HSE06": 68.7}, "r²SCAN+rVV10": {"barrier_eV_per_cell": 3.42, "barrier_over_the_lowest_uniform_one": 0.25, "columns_at_the_top": {"under a fifth of the way": 9, "on their way": 2, "over four fifths of the way": 13}}, "top": {"r²SCAN+rVV10": {"a_A": 3.212, "c_A": 4.997, "c_over_a": 1.556, "mean_u": 0.5226, "least_and_most_buckling_of_a_column_A": [-0.63, 0.71], "volume_per_cation_site_A3": 22.33, "by_element": {"Al": {"coordination": 3.9, "bond_A": 1.888, "bader_charge_e": 2.5}, "Sc": {"coordination": 4.0, "bond_A": 2.071, "bader_charge_e": 1.89}, "Si": {"coordination": 3.8, "bond_A": 1.759, "bader_charge_e": 3.15}, "N": {"coordination": 3.6, "bond_A": 1.901, "bader_charge_e": -2.33}}, "mean_stress_in_the_plane_GPa": -2.6}, "gap_eV": {"r²SCAN+rVV10": 3.09, "HSE06": 4.02}}}, "changes": {"from": "Al0.75Sc0.25N with Si on 6.25% of the cation sites and compensating vacancies on 2.08% of the cation sites, stress-free", "the barrier to uniform reversal by the layered hexagonal structure, in meV per formula unit": {"r²SCAN+rVV10": 147.5, "r²SCAN": 145.9, "PBEsol": 143.1, "LDA": 147.2, "HSE06": 148.5, "methods_agree_on_the_sign": "yes"}, "the barrier on the lowest free path found, in meV per formula unit": {"r²SCAN+rVV10": 3.3, "r²SCAN": 2.4, "PBEsol": 3.9, "LDA": 5.0, "HSE06": 2.9, "methods_agree_on_the_sign": "yes"}, "the polarisation that reverses by the layered hexagonal structure, in μC/cm²": {"r²SCAN+rVV10": -0.1, "r²SCAN": -0.1, "PBEsol": -0.1, "LDA": -0.1, "methods_agree_on_the_sign": "too close to tell"}}, "r²SCAN+rVV10_structure_at_the_top_by_the_layered_hexagonal_structure": {"cell_A": [[9.637, 0.0, 0.0], [0.0, 11.128, 0.0], [0.0, 0.0, 8.992]], "fractional_positions": {"Al": "0.9958 0.0066 0.9697; 0.1541 0.2543 0.9695; 0.9982 0.1632 0.2257; 0.1645 0.4159 0.2190; 0.9958 0.0011 0.4762; 0.1549 0.2510 0.4769; 0.9898 0.1700 0.7204; 0.1576 0.4155 0.7215; 0.9938 0.4970 0.9678; 0.1612 0.9198 0.2252; 0.9963 0.5009 0.4732; 0.1615 0.7499 0.4796; 0.9938 0.6620 0.7187; 0.1606 0.9195 0.7210; 0.3245 0.1711 0.2290; 0.5038 0.2498 0.4564; 0.3350 0.4959 0.9854; 0.5064 0.7409 0.9657; 0.5024 0.9225 0.2265; 0.5058 0.7485 0.4765; 0.5086 0.9136 0.7200; 0.8297 0.2536 0.9810; 0.6661 0.1573 0.2332; 0.6743 0.9976 0.4771; 0.8304 0.2482 0.4641; 0.6708 0.1672 0.7176; 0.8332 0.7459 0.9567; 0.8421 0.9161 0.2273; 0.6625 0.4947 0.4293; 0.8356 0.7490 0.4855; 0.6765 0.6611 0.7148; 0.8380 0.9161 0.7185", "Sc": "0.1583 0.7512 0.9650; 0.3360 0.0027 0.9750; 0.5011 0.2693 0.0146; 0.3343 0.9989 0.4739; 0.3309 0.1731 0.7248; 0.5140 0.4187 0.7200; 0.3329 0.6647 0.2195; 0.3393 0.4863 0.4485; 0.3335 0.6641 0.7194; 0.6748 0.9984 0.9715; 0.8431 0.4126 0.2278; 0.6736 0.6760 0.2270", "Si": "0.0032 0.6712 0.2241; 0.8335 0.4173 0.7132; 0.6657 0.5019 0.0102", "N": "0.0001 0.0026 0.2249; 0.1549 0.2511 0.2230; 0.9932 0.1647 0.4773; 0.1487 0.4119 0.4682; 0.9973 0.0053 0.7212; 0.1452 0.2559 0.7239; 0.9903 0.1705 0.9690; 0.1584 0.4190 0.9728; 0.0120 0.5201 0.2223; 0.1479 0.7548 0.2236; 0.9987 0.6638 0.4792; 0.1521 0.9120 0.4723; 0.9883 0.4938 0.7199; 0.1495 0.7546 0.7208; 0.9853 0.6558 0.9645; 0.1546 0.9267 0.9736; 0.3305 0.0002 0.2264; 0.5000 0.2298 0.2386; 0.3258 0.1809 0.4736; 0.5196 0.4095 0.4873; 0.3350 0.9867 0.7221; 0.5119 0.2434 0.7191; 0.3205 0.1816 0.9790; 0.5143 0.4436 0.9568; 0.3301 0.4872 0.2140; 0.5006 0.7637 0.2239; 0.3327 0.6756 0.4706; 0.5161 0.9114 0.4789; 0.3200 0.4891 0.7256; 0.5196 0.7481 0.7191; 0.3408 0.6621 0.9700; 0.5052 0.9012 0.9676; 0.6741 0.9928 0.2275; 0.8313 0.2348 0.2277; 0.6703 0.1617 0.4771; 0.8327 0.4161 0.4654; 0.6749 0.0005 0.7209; 0.8306 0.2637 0.7191; 0.6719 0.1745 0.9733; 0.8236 0.4203 0.9752; 0.6657 0.4979 0.2128; 0.8593 0.7539 0.2260; 0.6718 0.6613 0.4680; 0.8365 0.9131 0.4756; 0.6988 0.5045 0.7266; 0.8342 0.7509 0.7172; 0.6734 0.6571 0.9732; 0.8497 0.9053 0.9704"}}, "run_times": ["one route's r²SCAN+rVV10 relaxations and elastic bands in our DFT code, with starts and steps from PET-MAD (95 atoms): 559 s on 8 vCPUs (AMD EPYC 9755).", "a search for paths with PET-MAD, and its r²SCAN+rVV10 saddles in our DFT code, 2 runs (95 atoms): 2,191 to 4,829 s each on 16 vCPUs (Intel Xeon 6975P-C).", "r²SCAN+rVV10 single points in our DFT code, with a search for lower electronic states and Bader charges (95 atoms): 364 s on 8 vCPUs (AMD EPYC 9755).", "the phases, bands and saddle relaxed again in r²SCAN, in our DFT code, with steps from PET-MAD (95 atoms): 438 s on 8 vCPUs (AMD EPYC 9755).", "r²SCAN single points in our DFT code, with a search for lower electronic states (95 atoms): 244 s on 8 vCPUs (AMD EPYC 9755).", "the phases, bands and saddle relaxed again in PBEsol, in our DFT code, with steps from PET-MAD (95 atoms): 374 s on 8 vCPUs (AMD EPYC 9755).", "PBEsol single points in our DFT code, with a search for lower electronic states (95 atoms): 45 s on 8 vCPUs (AMD EPYC 9755).", "the phases, bands and saddle relaxed again in LDA, in our DFT code, with steps from PET-MAD (95 atoms): 480 s on 8 vCPUs (AMD EPYC 9755).", "LDA single points in our DFT code, with a search for lower electronic states (95 atoms): 56 s on 8 vCPUs (AMD EPYC 9755).", "HSE06 single points in our DFT code, with a search for lower electronic states (95 atoms): 27 s on one H100.", "r²SCAN+rVV10 single points in our DFT code, with a search for lower electronic states and Berry phases (95 atoms): 389 s on 8 vCPUs (AMD EPYC 9755).", "r²SCAN single points in our DFT code, with a search for lower electronic states and Berry phases (95 atoms): 395 s on 8 vCPUs (AMD EPYC 9755).", "PBEsol single points in our DFT code, with a search for lower electronic states and Berry phases (95 atoms): 131 s on 8 vCPUs (AMD EPYC 9755).", "LDA single points in our DFT code, with a search for lower electronic states and Berry phases (95 atoms): 81 s on 8 vCPUs (AMD EPYC 9755)."]}